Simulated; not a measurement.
{"formula": "BiCuMo2O8", "space_group": "P1", "property": "dielectric response", "method": {"name": "r²SCAN perturbation theory, at 0 K", "program": "dft", "known_error": "In our tests of r²SCAN on salts of Pb or Bi, without spin–orbit coupling, the static permittivity was typically 17% from the measured one and up to 68% (12 crystals), and no electronic permittivity under 10 was compared with a measurement."}, "notes": ["r²SCAN can greatly overstate the polar distortion of a salt of Pb or Bi, and the frequencies and the static permittivity may then be well off.", "Our six compounds of Cu had electronic permittivities 15 to 38% too high.", "The indices and the reflectance, at normal incidence, hold well below the gap and above the vibrations, and the polarisability is by Clausius and Mossotti's relation. A single permittivity is a mean over directions, and the single index and the reflectance follow from the mean electronic permittivity. The principal indices are listed lowest first, and the birefringence is their spread.", "Tensors have x along a and y in the plane of a and b, and a Born tensor is that of the atom at its site's listed position, with a row for each direction of the field. An element's sites are numbered in the structure's order.", "The listed frequencies are harmonic, at Γ and transverse, with each degenerate set given once. Stability away from Γ wasn't calculated.", "The static permittivity is for a cell that keeps its shape, so it leaves out any part from a piezoelectric strain.", "The remaining notes are on the crystal's structure and ground state.", "r²SCAN binds monovalent Cu in oxides too weakly against divalent Cu and the metal, by about 0.1 eV for each Cu atom in our test against measurement. So it makes Cu₂O unstable against CuO and Cu, though the real one is stable.", "r²SCAN puts Cu's and Ag's filled d levels too high, so such a compound's gap is typically 0.8 to 1.5 eV too narrow, and can close."], "caution": "Some of these results are doubtful; see the notes after them.", "structure": {"cell": {"a": 4.985, "b": 6.056, "c": 6.143, "alpha": 110.06, "beta": 92.56, "gamma": 112.6}, "sites": [["Bi", "1a", 0, 0, 0], ["Cu", "1a", 0.4731, 0.9831, 0.4766], ["Mo", "1a", 0.2372, 0.4673, 0.6696], ["Mo", "1a", 0.7626, 0.5329, 0.3332], ["O", "1a", -0.0066, 0.2525, 0.7798], ["O", "1a", 0.0201, 0.753, 0.2311], ["O", "1a", 0.0374, 0.6939, 0.6668], ["O", "1a", 0.4496, 0.2918, 0.5222], ["O", "1a", 0.4982, 0.7246, 0.9261], ["O", "1a", 0.5091, 0.2792, 0.0737], ["O", "1a", 0.5495, 0.7091, 0.4764], ["O", "1a", 0.961, 0.3069, 0.3402]], "relaxed_in": "r²SCAN", "starting_structure": "a calculated one from the Alexandria database"}, "values": {"static_permittivity": 56.6, "electronic_permittivity": 7.38, "ionic_permittivity": 49.2, "refractive_index": 2.72, "principal_refractive_indices": [2.375, 2.786, 2.958], "birefringence": 0.584, "reflectance_below_the_gap": 0.213, "electronic_polarisability_Å3_per_formula_unit": 25.6, "static_permittivity_tensor": [[41.9, 12.6, 3.2], [12.6, 62.2, 34.2], [3.2, 34.2, 65.7]], "electronic_permittivity_tensor": [[7.97, -0.33, -0.22], [-0.33, 7.83, 1.25], [-0.22, 1.25, 6.35]], "born_charges_e": [{"site": "Bi", "mean": 5.99, "tensor": [[4.71, 1.04, -1.4], [0.67, 7.02, 0.84], [0.61, 1.2, 6.26]]}, {"site": "Cu", "mean": 0.63, "tensor": [[0.58, 1.12, 0.21], [0.43, 0.51, 0.04], [0.34, -0.3, 0.8]]}, {"site": "Mo1", "mean": 6.28, "tensor": [[6.75, 0.06, 0.59], [-0.3, 5.82, 0.84], [-0.51, 0.25, 6.27]]}, {"site": "Mo2", "mean": 6.22, "tensor": [[6.93, 0.05, 0.37], [-0.2, 5.75, 0.88], [-0.44, 0.25, 5.96]]}, {"site": "O1", "mean": -2.31, "tensor": [[-1.29, -1.09, 0.49], [-0.49, -3.85, 1.61], [0.3, 1.99, -1.8]]}, {"site": "O2", "mean": -2.27, "tensor": [[-1.45, -1.2, 0.48], [-0.44, -3.66, 1.6], [0.24, 1.79, -1.71]]}, {"site": "O3", "mean": -3.0, "tensor": [[-3.3, 1.71, -0.04], [1.87, -2.26, -0.81], [0.42, -0.93, -3.44]]}, {"site": "O4", "mean": -1.67, "tensor": [[-2.44, -0.38, 0.98], [0.05, -1.04, -0.09], [0.96, 0.13, -1.54]]}, {"site": "O5", "mean": -2.63, "tensor": [[-2.41, -1.44, -1.32], [-1.75, -2.53, -2.05], [-1.58, -1.86, -2.96]]}, {"site": "O6", "mean": -2.57, "tensor": [[-2.27, -1.38, -1.38], [-1.65, -2.54, -2.09], [-1.53, -1.81, -2.91]]}, {"site": "O7", "mean": -1.64, "tensor": [[-2.44, -0.22, 1.18], [-0.07, -1.0, -0.01], [0.85, 0.15, -1.47]]}, {"site": "O8", "mean": -3.02, "tensor": [[-3.38, 1.72, -0.16], [1.87, -2.22, -0.77], [0.34, -0.86, -3.47]]}], "infrared_active_frequencies_cm-1": [34, 70, 73, 91, 102, 126, 140, 156, 170, 188, 209, 215, 237, 250, 265, 289, 303, 308, 334, 347, 369, 374, 417, 451, 530, 548, 635, 718, 729, 764, 772, 811, 856], "permittivity_that_each_adds": [7.25, 8.83, 13.1, 4.25, 5.85, 0.02, 0.08, 0.04, 1.71, 0.89, 0.67, 0.0, 1.05, 0.01, 0.01, 0.66, 0.58, 0.14, 1.02, 0.0, 0.11, 0.1, 0.54, 0.0, 0.02, 0.85, 0.0, 0.9, 0.47, 0.02, 0.01, 0.05, 0.01], "other_optical_frequencies_cm-1": [], "highest_polar_longitudinal_frequency_cm-1": 870}, "ground_state": {"method": "r²SCAN", "program": "dft", "energy_above_hull_meV_per_atom": 14, "magnetic_order": "none"}, "notes_on_the_results": {"notes": ["The least direct gap is only 1.14 eV in r²SCAN, whose gaps are usually too narrow, and spin–orbit coupling is left out, so the electronic permittivity and the figures that follow from it may be far off.", "Of the 49.2 that the ions add to the mean permittivity, 13.1 comes from the vibration at 73 cm⁻¹ (kinetic energy 59% Bi, 16% Cu and 14% O), 8.83 from that at 70 cm⁻¹ (53% Bi, 27% O and 18% Mo) and 7.25 from that at 34 cm⁻¹ (86% Cu). The polar vibrations' mean frequency, weighted by what each adds and taken over inverse squares, is 65 cm⁻¹.", "The lowest optical vibration's kinetic energy is 86% Cu, and the highest one's 93% O."]}, "run_times": {"this_property": ["r²SCAN DFPT Γ-point phonons, permittivity and Born charges with their ground state (12 atoms, 160 k-points, further k-points of its own for the field's response): 81 s on 16 vCPUs (AMD EPYC).", "r²SCAN DFPT Γ-point phonons with their ground state (12 atoms, 560 k-points): 4.4 min on 16 vCPUs (AMD EPYC).", "Together these used 91 vCPU-minutes."]}}